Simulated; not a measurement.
{"material": "amorphous Ga₀.₅Si₀.₅O₁.₅N₀.₁₇ on GaN", "family": "amorphous insulators on GaN and silicon carbide", "design": {"channel": "GaN", "host": "Si", "guest": "Ga", "share": 0.5, "nitrogen": 0.1}, "what": "one periodic stack of amorphous Ga₀.₅Si₀.₅O₁.₅N₀.₁₇ and GaN(0001), with two interfaces", "formula": "Ga144H18N128O81Si24", "method": "Quenched from the melt with the learned potential PET-MAD, and partly relaxed in r²SCAN with the channel's inner planes held. The barriers use this stack's line-up, HSE06 edges for the channel, and dielectric-dependent PBE0 edges for the vibrating glass. The channel is two mirrored halves, whose backs are capped with hydrogen and face each other across a gap.", "check_against_measurements": {"summary": "Barriers for holes were compared with 18 photoemission values from three groups, mostly of simple oxides on GaN. A change of insulator within one group's values was 0.63 eV off, against 1.03 eV for predicting no change, but among the metal oxides alone it was hardly better than predicting no change. Barriers for electrons failed the same check (1.6 eV off, no better than no change), and oxynitrides, the interface's own dipole and the other properties are unchecked.", "properties": {"barrier for holes": {"bar": "missed, with an error in a change of 0.63 eV, where 0.5 was allowed and predicting no change gives 1.03", "least_change_taken_as_resolved": "0.65 eV"}}, "failed": {"barrier for electrons": "an error in a change of 1.63 eV, against a bar of 0.50 and 1.60 for predicting no change"}}, "known_limit": "Against 12 measured cases on GaN and SiC, ten of this method's conduction edges were within about 0.8 eV, as often high as low. MgO's was about 3 eV too low, and that of an oxide of Al and Ti 1.5 eV too high. So a change in the barrier for electrons between insulators was no better than predicting none.", "caveats": ["By our own rule, a cell is partly crystallised if its cations' strongest Bragg peak is over half a perfect crystal's. Glassy ones have 0.15 to 0.4 of it, and some lie between.", "The hybrid's gaps of these glasses can miss those of real films by about 2 eV either way. Silica's is 9.9 eV against a measured 8.9 (Afanas'ev and Stesmans, 2000), and MgO's barriers on GaN are 2.3 eV for holes and 0.1 for electrons, against a measured 1.2 and 2.8 (Supardan and colleagues, 2019)."], "against_photoemission": "This very pair wasn't compared. In the check's Ga₂O₃ on GaN, the insulator's conduction edge over the channel's valence edge is 0.38 eV below one group's measured value, and the barrier for holes is within 0.1 eV of one group's measured value. In the check's SiO₂ on GaN, the barrier for holes is within 0.1 eV of the median of 2 series of measurements (whose values span 1.2 eV). Nitrogen moves the valence edge, and this design may miss by another amount.", "quench_ps": 13.8, "partly_crystallised": false, "strongest_bragg_peak_of_the_cations": 0.213, "barriers_ev": {"electrons": 2.315, "holes": 0.89}, "r2scan_gap_at_one_k_point_ev": 0.941, "largest_force_left_ev_angstrom": 0.14, "structure_from_learned_potential": {"lattice_angstrom": [[9.567, 5.524, 0.0], [-9.567, 5.524, 0.0], [0.0, 0.0, 48.895]], "sites_fractional": [["Ga", 0.0055, 0.5032, 0.5741], ["Ga", 0.1654, 0.8321, 0.573], ["Ga", 0.0041, 0.0024, 0.5742], ["Ga", 0.1574, 0.332, 0.5696], ["Ga", 0.3344, 0.6717, 0.5731], ["Ga", 0.334, 0.1713, 0.5759], ["Ga", 0.5013, 0.4987, 0.573], ["Ga", 0.6629, 0.8288, 0.5713], ["Ga", 0.5058, 0.0008, 0.573], ["Ga", 0.6652, 0.3315, 0.5739], ["Ga", 0.8334, 0.6676, 0.5735], ["Ga", 0.8366, 0.1666, 0.5731], ["N", 0.1679, 0.6691, 0.5592], ["N", 0.3347, 0.0035, 0.5631], ["N", 0.1685, 0.1707, 0.561], ["N", 0.3318, 0.4993, 0.5624], ["N", 0.5002, 0.8327, 0.5583], ["N", 0.498, 0.3319, 0.5602], ["N", 0.6666, 0.6632, 0.56], ["N", 0.8336, 0.9952, 0.5611], ["N", 0.6718, 0.1691, 0.5606], ["N", 0.8349, 0.5005, 0.5624], ["N", 0.9992, 0.8326, 0.5604], ["N", 0.9981, 0.338, 0.5586], ["Ga", 0.1667, 0.6668, 0.5202], ["Ga", 0.3336, 0.0006, 0.5215], ["Ga", 0.1674, 0.1664, 0.5205], ["Ga", 0.3341, 0.501, 0.5207], ["Ga", 0.4997, 0.8332, 0.5196], ["Ga", 0.4996, 0.3327, 0.5206], ["Ga", 0.6671, 0.6662, 0.5202], ["Ga", 0.8336, 0.9993, 0.5208], ["Ga", 0.6677, 0.1672, 0.5207], ["Ga", 0.8338, 0.5, 0.5214], ["Ga", 0.9997, 0.8329, 0.5206], ["Ga", 0.9991, 0.3344, 0.5194], ["N", 0.0, 0.5, 0.5076], ["N", 0.1667, 0.8333, 0.5076], ["N", 0.0, 0.0, 0.5076], ["N", 0.1667, 0.3333, 0.5076], ["N", 0.3333, 0.6667, 0.5076], ["N", 0.3333, 0.1667, 0.5076], ["N", 0.5, 0.5, 0.5076], ["N", 0.6667, 0.8333, 0.5076], ["N", 0.5, 0.0, 0.5076], ["N", 0.6667, 0.3333, 0.5076], ["N", 0.8333, 0.6667, 0.5076], ["N", 0.8333, 0.1667, 0.5076], ["Ga", 0.0, 0.5, 0.4676], ["Ga", 0.1667, 0.8333, 0.4676], ["Ga", 0.0, 0.0, 0.4676], ["Ga", 0.1667, 0.3333, 0.4676], ["Ga", 0.3333, 0.6667, 0.4676], ["Ga", 0.3333, 0.1667, 0.4676], ["Ga", 0.5, 0.5, 0.4676], ["Ga", 0.6667, 0.8333, 0.4676], ["Ga", 0.5, 0.0, 0.4676], ["Ga", 0.6667, 0.3333, 0.4676], ["Ga", 0.8333, 0.6667, 0.4676], ["Ga", 0.8333, 0.1667, 0.4676], ["N", 0.1667, 0.6667, 0.4545], ["N", 0.3333, 1.0, 0.4545], ["N", 0.1667, 0.1667, 0.4545], ["N", 0.3333, 0.5, 0.4545], ["N", 0.5, 0.8333, 0.4545], ["N", 0.5, 0.3333, 0.4545], ["N", 0.6667, 0.6667, 0.4545], ["N", 0.8333, 1.0, 0.4545], ["N", 0.6667, 0.1667, 0.4545], ["N", 0.8333, 0.5, 0.4545], ["N", 0.0, 0.8333, 0.4545], ["N", 1.0, 0.3333, 0.4545], ["Ga", 0.1667, 0.6667, 0.4145], ["Ga", 0.3333, 1.0, 0.4145], ["Ga", 0.1667, 0.1667, 0.4145], ["Ga", 0.3333, 0.5, 0.4145], ["Ga", 0.5, 0.8333, 0.4145], ["Ga", 0.5, 0.3333, 0.4145], ["Ga", 0.6667, 0.6667, 0.4145], ["Ga", 0.8333, 1.0, 0.4145], ["Ga", 0.6667, 0.1667, 0.4145], ["Ga", 0.8333, 0.5, 0.4145], ["Ga", 0.0, 0.8333, 0.4145], ["Ga", 1.0, 0.3333, 0.4145], ["N", 0.0, 0.5, 0.4014], ["N", 0.1667, 0.8333, 0.4014], ["N", 0.0, 0.0, 0.4014], ["N", 0.1667, 0.3333, 0.4014], ["N", 0.3333, 0.6667, 0.4014], ["N", 0.3333, 0.1667, 0.4014], ["N", 0.5, 0.5, 0.4014], ["N", 0.6667, 0.8333, 0.4014], ["N", 0.5, 0.0, 0.4014], ["N", 0.6667, 0.3333, 0.4014], ["N", 0.8333, 0.6667, 0.4014], ["N", 0.8333, 0.1667, 0.4014], ["Ga", 0.0, 0.5, 0.3614], ["Ga", 0.1667, 0.8333, 0.3614], ["Ga", 0.0, 0.0, 0.3614], ["Ga", 0.1667, 0.3333, 0.3614], ["Ga", 0.3333, 0.6667, 0.3614], ["Ga", 0.3333, 0.1667, 0.3614], ["Ga", 0.5, 0.5, 0.3614], ["Ga", 0.6667, 0.8333, 0.3614], ["Ga", 0.5, 0.0, 0.3614], ["Ga", 0.6667, 0.3333, 0.3614], ["Ga", 0.8333, 0.6667, 0.3614], ["Ga", 0.8333, 0.1667, 0.3614], ["N", 0.1667, 0.6667, 0.3483], ["N", 0.3333, 1.0, 0.3483], ["N", 0.1667, 0.1667, 0.3483], ["N", 0.3333, 0.5, 0.3483], ["N", 0.5, 0.8333, 0.3483], ["N", 0.5, 0.3333, 0.3483], ["N", 0.6667, 0.6667, 0.3483], ["N", 0.8333, 1.0, 0.3483], ["N", 0.6667, 0.1667, 0.3483], ["N", 0.8333, 0.5, 0.3483], ["N", 0.0, 0.8333, 0.3483], ["N", 1.0, 0.3333, 0.3483], ["H", 0.3333, 1.0, 0.3274], ["H", 0.1667, 0.1667, 0.3274], ["H", 0.3333, 0.5, 0.3274], ["H", 0.5, 0.8333, 0.3274], ["H", 0.6667, 0.6667, 0.3274], ["H", 0.6667, 0.1667, 0.3274], ["H", 0.8333, 0.5, 0.3274], ["H", 0.0, 0.8333, 0.3274], ["H", 1.0, 0.3333, 0.3274], ["Ga", 0.0027, 0.5014, 0.9984], ["Ga", 0.1711, 0.8309, 0.9982], ["Ga", 0.9961, 0.0016, 0.0001], ["Ga", 0.1697, 0.3383, 0.0006], ["Ga", 0.3356, 0.6641, 0.9999], ["Ga", 0.3368, 0.1677, 0.0059], ["Ga", 0.497, 0.5011, 0.9997], ["Ga", 0.6712, 0.8338, 0.0006], ["Ga", 0.5134, 0.0068, 0.9935], ["Ga", 0.6668, 0.3362, 0.0024], ["Ga", 0.8269, 0.6609, 0.0001], ["Ga", 0.8363, 0.1799, 0.0006], ["N", 0.1705, 0.6683, 0.0132], ["N", 0.3399, 0.0003, 0.0104], ["N", 0.1666, 0.1645, 0.0127], ["N", 0.3337, 0.499, 0.0144], ["N", 0.5034, 0.8377, 0.0106], ["N", 0.4995, 0.3353, 0.0145], ["N", 0.6646, 0.6651, 0.014], ["N", 0.8353, 0.0086, 0.013], ["N", 0.6633, 0.1667, 0.0138], ["N", 0.8364, 0.5004, 0.0136], ["N", 0.9999, 0.8337, 0.0104], ["N", 0.0057, 0.3399, 0.0139], ["Ga", 0.167, 0.6659, 0.0526], ["Ga", 0.3352, 0.998, 0.0523], ["Ga", 0.1655, 0.1667, 0.0536], ["Ga", 0.3336, 0.5001, 0.0534], ["Ga", 0.5003, 0.8347, 0.0517], ["Ga", 0.5013, 0.3353, 0.0542], ["Ga", 0.6661, 0.6661, 0.0533], ["Ga", 0.8333, 0.0016, 0.053], ["Ga", 0.6653, 0.1654, 0.0529], ["Ga", 0.8348, 0.5001, 0.0531], ["Ga", 0.0002, 0.8329, 0.0521], ["Ga", 0.0006, 0.335, 0.0531], ["N", 0.0, 0.5, 0.0662], ["N", 0.1667, 0.8333, 0.0662], ["N", 0.0, 0.0, 0.0662], ["N", 0.1667, 0.3333, 0.0662], ["N", 0.3333, 0.6667, 0.0662], ["N", 0.3333, 0.1667, 0.0662], ["N", 0.5, 0.5, 0.0662], ["N", 0.6667, 0.8333, 0.0662], ["N", 0.5, 0.0, 0.0662], ["N", 0.6667, 0.3333, 0.0662], ["N", 0.8333, 0.6667, 0.0662], ["N", 0.8333, 0.1667, 0.0662], ["Ga", 0.0, 0.5, 0.1062], ["Ga", 0.1667, 0.8333, 0.1062], ["Ga", 0.0, 0.0, 0.1062], ["Ga", 0.1667, 0.3333, 0.1062], ["Ga", 0.3333, 0.6667, 0.1062], ["Ga", 0.3333, 0.1667, 0.1062], ["Ga", 0.5, 0.5, 0.1062], ["Ga", 0.6667, 0.8333, 0.1062], ["Ga", 0.5, 0.0, 0.1062], ["Ga", 0.6667, 0.3333, 0.1062], ["Ga", 0.8333, 0.6667, 0.1062], ["Ga", 0.8333, 0.1667, 0.1062], ["N", 0.1667, 0.6667, 0.1193], ["N", 0.3333, 1.0, 0.1193], ["N", 0.1667, 0.1667, 0.1193], ["N", 0.3333, 0.5, 0.1193], ["N", 0.5, 0.8333, 0.1193], ["N", 0.5, 0.3333, 0.1193], ["N", 0.6667, 0.6667, 0.1193], ["N", 0.8333, 1.0, 0.1193], ["N", 0.6667, 0.1667, 0.1193], ["N", 0.8333, 0.5, 0.1193], ["N", 0.0, 0.8333, 0.1193], ["N", 1.0, 0.3333, 0.1193], ["Ga", 0.1667, 0.6667, 0.1594], ["Ga", 0.3333, 1.0, 0.1594], ["Ga", 0.1667, 0.1667, 0.1594], ["Ga", 0.3333, 0.5, 0.1594], ["Ga", 0.5, 0.8333, 0.1594], ["Ga", 0.5, 0.3333, 0.1594], ["Ga", 0.6667, 0.6667, 0.1594], ["Ga", 0.8333, 1.0, 0.1594], ["Ga", 0.6667, 0.1667, 0.1594], ["Ga", 0.8333, 0.5, 0.1594], ["Ga", 0.0, 0.8333, 0.1594], ["Ga", 1.0, 0.3333, 0.1594], ["N", 0.0, 0.5, 0.1724], ["N", 0.1667, 0.8333, 0.1724], ["N", 0.0, 0.0, 0.1724], ["N", 0.1667, 0.3333, 0.1724], ["N", 0.3333, 0.6667, 0.1724], ["N", 0.3333, 0.1667, 0.1724], ["N", 0.5, 0.5, 0.1724], ["N", 0.6667, 0.8333, 0.1724], ["N", 0.5, 0.0, 0.1724], ["N", 0.6667, 0.3333, 0.1724], ["N", 0.8333, 0.6667, 0.1724], ["N", 0.8333, 0.1667, 0.1724], ["Ga", 0.0, 0.5, 0.2125], ["Ga", 0.1667, 0.8333, 0.2125], ["Ga", 0.0, 0.0, 0.2125], ["Ga", 0.1667, 0.3333, 0.2125], ["Ga", 0.3333, 0.6667, 0.2125], ["Ga", 0.3333, 0.1667, 0.2125], ["Ga", 0.5, 0.5, 0.2125], ["Ga", 0.6667, 0.8333, 0.2125], ["Ga", 0.5, 0.0, 0.2125], ["Ga", 0.6667, 0.3333, 0.2125], ["Ga", 0.8333, 0.6667, 0.2125], ["Ga", 0.8333, 0.1667, 0.2125], ["N", 0.1667, 0.6667, 0.2256], ["N", 0.3333, 1.0, 0.2256], ["N", 0.1667, 0.1667, 0.2256], ["N", 0.3333, 0.5, 0.2256], ["N", 0.5, 0.8333, 0.2256], ["N", 0.5, 0.3333, 0.2256], ["N", 0.6667, 0.6667, 0.2256], ["N", 0.8333, 1.0, 0.2256], ["N", 0.6667, 0.1667, 0.2256], ["N", 0.8333, 0.5, 0.2256], ["N", 0.0, 0.8333, 0.2256], ["N", 1.0, 0.3333, 0.2256], ["H", 0.3333, 1.0, 0.2464], ["H", 0.1667, 0.1667, 0.2464], ["H", 0.3333, 0.5, 0.2464], ["H", 0.5, 0.8333, 0.2464], ["H", 0.6667, 0.6667, 0.2464], ["H", 0.6667, 0.1667, 0.2464], ["H", 0.8333, 0.5, 0.2464], ["H", 0.0, 0.8333, 0.2464], ["H", 1.0, 0.3333, 0.2464], ["Si", 0.7027, 0.2301, 0.9504], ["Ga", 0.6604, 0.6588, 0.6298], ["N", 0.3059, 0.2692, 0.7585], ["O", 0.5451, 0.8534, 0.6527], ["O", 0.2519, 0.4978, 0.7418], ["O", 0.8231, 0.9793, 0.6387], ["Ga", 0.0093, 0.7785, 0.7926], ["Si", 0.9224, 0.4263, 0.7102], ["O", 0.5583, 0.0145, 0.899], ["O", 0.1477, 0.31, 0.9642], ["O", 0.2602, 0.7748, 0.7548], ["O", 0.0696, 0.9924, 0.7712], ["O", 0.2917, 0.1308, 0.6706], ["O", 0.6049, 0.7718, 0.6079], ["Ga", 0.6824, 0.3799, 0.8963], ["O", 0.504, 0.8002, 0.929], ["Ga", 0.3914, 0.3148, 0.6845], ["Si", 0.1269, 0.677, 0.9438], ["O", 0.7569, 0.0048, 0.9264], ["O", 0.4984, 0.3156, 0.915], ["O", 0.8746, 0.0879, 0.8142], ["Ga", 0.4625, 0.916, 0.8257], ["Si", 0.3751, 0.6146, 0.8191], ["O", 0.883, 0.2634, 0.7068], ["O", 0.3352, 0.6209, 0.9643], ["O", 0.1861, 0.6825, 0.6552], ["O", 0.1601, 0.0604, 0.7206], ["O", 0.7437, 0.2929, 0.92], ["O", 0.7293, 0.8293, 0.9659], ["O", 0.1397, 0.3892, 0.8687], ["O", 0.8536, 0.2156, 0.6546], ["O", 0.4231, 0.0252, 0.8499], ["O", 0.6975, 0.741, 0.663], ["N", 0.5426, 0.379, 0.6588], ["Ga", 0.6027, 0.1176, 0.8686], ["O", 0.5299, 0.772, 0.7503], ["Ga", 0.0019, 0.8275, 0.6273], ["O", 0.1304, 0.7803, 0.6112], ["O", 0.4582, 0.9538, 0.7905], ["O", 0.4229, 0.5504, 0.8462], ["Si", 0.9278, 0.1501, 0.636], ["O", 0.768, 0.851, 0.7762], ["Ga", 0.6008, 0.4588, 0.9437], ["O", 0.634, 0.1716, 0.6845], ["Si", 0.6917, 0.5347, 0.7879], ["O", 0.9693, 0.4957, 0.87], ["O", 0.3276, 0.6844, 0.7017], ["Si", 0.772, 0.1591, 0.6839], ["Ga", 0.2254, 0.3706, 0.7708], ["O", 0.7838, 0.6077, 0.9641], ["O", 0.3169, 0.0323, 0.7586], ["O", 0.8186, 0.2706, 0.7852], ["O", 0.8306, 0.6979, 0.6125], ["N", 0.339, 0.711, 0.6109], ["Si", 0.6095, 0.7292, 0.7718], ["O", 0.6563, 0.542, 0.82], ["O", 0.9508, 0.8742, 0.8184], ["Ga", 0.1697, 0.9694, 0.6912], ["Ga", 0.7959, 0.0075, 0.8502], ["Ga", 0.9278, 0.9941, 0.7895], ["O", 0.2757, 0.4993, 0.7984], ["O", 0.2752, 0.2754, 0.8853], ["Ga", 0.4983, 0.3823, 0.7504], ["O", 0.9839, 0.033, 0.9593], ["O", 0.8916, 0.2052, 0.8679], ["Si", 0.9314, 0.2492, 0.801], ["Si", 0.2124, 0.0921, 0.7522], ["O", 0.8656, 0.8414, 0.9203], ["Ga", 0.7661, 0.7304, 0.8879], ["Ga", 0.6433, 0.342, 0.6855], ["Si", 0.5025, 0.8335, 0.621], ["O", 0.6387, 0.3251, 0.9644], ["O", 0.3185, 0.0658, 0.8952], ["Ga", 0.8405, 0.4314, 0.7712], ["O", 0.2265, 0.6564, 0.9222], ["Si", 0.1087, 0.1858, 0.944], ["O", 0.0598, 0.517, 0.6101], ["Ga", 0.0649, 0.2001, 0.8817], ["Si", 0.8274, 0.9303, 0.9426], ["Si", 0.5904, 0.9678, 0.9276], ["Si", 0.5157, 0.3408, 0.6258], ["Ga", 0.0495, 0.6745, 0.8814], ["O", 0.0859, 0.2028, 0.6449], ["N", 0.5934, 0.5716, 0.7659], ["O", 0.0432, 0.2421, 0.7803], ["O", 0.2868, 0.3954, 0.682], ["Si", 0.3367, 0.2075, 0.9083], ["O", 0.0787, 0.9966, 0.6079], ["O", 0.9467, 0.7665, 0.869], ["O", 0.0227, 0.546, 0.9621], ["N", 0.573, 0.0542, 0.9554], ["Si", 0.1933, 0.6887, 0.6881], ["O", 0.6419, 0.3774, 0.7735], ["Ga", 0.1799, 0.111, 0.6403], ["O", 0.2241, 0.8065, 0.8751], ["O", 0.171, 0.8097, 0.699], ["Si", 0.365, 0.6505, 0.9324], ["O", 0.9781, 0.0312, 0.8622], ["O", 0.9936, 0.3675, 0.825], ["O", 0.5327, 0.4927, 0.6115], ["O", 0.0613, 0.9221, 0.6587], ["O", 0.3424, 0.7287, 0.8309], ["O", 0.8396, 0.2529, 0.9669], ["O", 0.6612, 0.2981, 0.8642], ["O", 0.8241, 0.466, 0.693], ["Si", 0.7037, 0.8917, 0.6623], ["O", 0.5508, 0.9849, 0.608], ["Si", 0.9875, 0.3707, 0.8579], ["Ga", 0.3274, 0.4678, 0.8787], ["O", 0.0826, 0.5175, 0.6959], ["Si", 0.2843, 0.9674, 0.8685], ["O", 0.741, 0.9974, 0.688], ["N", 0.8684, 0.6057, 0.7844], ["O", 0.3826, 0.5458, 0.9114], ["O", 0.6283, 0.3134, 0.6103], ["O", 0.1886, 0.848, 0.7994], ["O", 0.1918, 0.8212, 0.9611], ["Ga", 0.2336, 0.477, 0.705], ["Ga", 0.8672, 0.6767, 0.9325], ["Ga", 0.6254, 0.669, 0.8356], ["O", 0.9373, 0.1915, 0.604], ["O", 0.3529, 0.2192, 0.6145], ["O", 0.0279, 0.1841, 0.9171], ["O", 0.0269, 0.692, 0.9194], ["O", 0.5381, 0.7118, 0.805], ["O", 0.639, 0.0169, 0.8422], ["N", 0.7196, 0.5616, 0.9079], ["N", 0.7156, 0.8094, 0.8603], ["Ga", 0.3514, 0.6965, 0.7414], ["O", 0.4743, 0.4696, 0.9636], ["O", 0.2423, 0.1674, 0.936], ["Si", 0.0091, 0.9097, 0.8498], ["Si", 0.1778, 0.6644, 0.6227], ["Si", 0.3096, 0.903, 0.7759], ["O", 0.9461, 0.4711, 0.7412], ["O", 0.5164, 0.3427, 0.7134], ["O", 0.1757, 0.9891, 0.8497]]}, "structure_after_r2scan": {"lattice_angstrom": [[9.567, 5.524, 0.0], [-9.567, 5.524, 0.0], [0.0, 0.0, 48.895]], "sites_fractional": [["Ga", 0.0041, 0.5016, 0.5743], ["Ga", 0.1637, 0.8303, 0.5738], ["Ga", 0.0029, 0.0009, 0.5746], ["Ga", 0.1552, 0.3302, 0.5706], ["Ga", 0.3326, 0.6707, 0.5737], ["Ga", 0.3326, 0.1703, 0.5765], ["Ga", 0.4998, 0.4975, 0.5734], ["Ga", 0.6611, 0.8274, 0.5719], ["Ga", 0.5046, 0.9995, 0.5735], ["Ga", 0.6634, 0.3303, 0.5745], ["Ga", 0.8317, 0.6666, 0.5739], ["Ga", 0.8361, 0.166, 0.5735], ["N", 0.1667, 0.6683, 0.5594], ["N", 0.3332, 0.002, 0.5634], ["N", 0.1671, 0.1694, 0.5613], ["N", 0.3301, 0.4981, 0.5626], ["N", 0.4988, 0.8315, 0.5586], ["N", 0.4967, 0.3309, 0.5603], ["N", 0.6652, 0.6623, 0.5601], ["N", 0.8322, 0.9941, 0.5614], ["N", 0.6705, 0.1681, 0.5609], ["N", 0.8334, 0.4995, 0.5626], ["N", 0.9983, 0.8313, 0.5605], ["N", 0.997, 0.3367, 0.5586], ["Ga", 0.1666, 0.6669, 0.5204], ["Ga", 0.3333, 0.0004, 0.5218], ["Ga", 0.1673, 0.1666, 0.5208], ["Ga", 0.3334, 0.5006, 0.521], ["Ga", 0.4996, 0.8331, 0.5199], ["Ga", 0.4994, 0.3326, 0.5209], ["Ga", 0.6669, 0.6661, 0.5204], ["Ga", 0.8334, 0.999, 0.521], ["Ga", 0.6676, 0.1672, 0.521], ["Ga", 0.8336, 0.5, 0.5216], ["Ga", 0.9996, 0.8327, 0.5209], ["Ga", 0.9992, 0.3344, 0.5196], ["N", 0.0, 0.5, 0.5076], ["N", 0.1667, 0.8333, 0.5076], ["N", 0.0, 0.0, 0.5076], ["N", 0.1667, 0.3333, 0.5076], ["N", 0.3333, 0.6667, 0.5076], ["N", 0.3333, 0.1667, 0.5076], ["N", 0.5, 0.5, 0.5076], ["N", 0.6667, 0.8333, 0.5076], ["N", 0.5, 0.0, 0.5076], ["N", 0.6667, 0.3333, 0.5076], ["N", 0.8333, 0.6667, 0.5076], ["N", 0.8333, 0.1667, 0.5076], ["Ga", 0.0, 0.5, 0.4676], ["Ga", 0.1667, 0.8333, 0.4676], ["Ga", 0.0, 0.0, 0.4676], ["Ga", 0.1667, 0.3333, 0.4676], ["Ga", 0.3333, 0.6667, 0.4676], ["Ga", 0.3333, 0.1667, 0.4676], ["Ga", 0.5, 0.5, 0.4676], ["Ga", 0.6667, 0.8333, 0.4676], ["Ga", 0.5, 0.0, 0.4676], ["Ga", 0.6667, 0.3333, 0.4676], ["Ga", 0.8333, 0.6667, 0.4676], ["Ga", 0.8333, 0.1667, 0.4676], ["N", 0.1667, 0.6667, 0.4545], ["N", 0.3333, 1.0, 0.4545], ["N", 0.1667, 0.1667, 0.4545], ["N", 0.3333, 0.5, 0.4545], ["N", 0.5, 0.8333, 0.4545], ["N", 0.5, 0.3333, 0.4545], ["N", 0.6667, 0.6667, 0.4545], ["N", 0.8333, 1.0, 0.4545], ["N", 0.6667, 0.1667, 0.4545], ["N", 0.8333, 0.5, 0.4545], ["N", 0.0, 0.8333, 0.4545], ["N", 1.0, 0.3333, 0.4545], ["Ga", 0.1667, 0.6667, 0.4145], ["Ga", 0.3333, 1.0, 0.4145], ["Ga", 0.1667, 0.1667, 0.4145], ["Ga", 0.3333, 0.5, 0.4145], ["Ga", 0.5, 0.8333, 0.4145], ["Ga", 0.5, 0.3333, 0.4145], ["Ga", 0.6667, 0.6667, 0.4145], ["Ga", 0.8333, 1.0, 0.4145], ["Ga", 0.6667, 0.1667, 0.4145], ["Ga", 0.8333, 0.5, 0.4145], ["Ga", 0.0, 0.8333, 0.4145], ["Ga", 1.0, 0.3333, 0.4145], ["N", 0.0, 0.5, 0.4014], ["N", 0.1667, 0.8333, 0.4014], ["N", 0.0, 0.0, 0.4014], ["N", 0.1667, 0.3333, 0.4014], ["N", 0.3333, 0.6667, 0.4014], ["N", 0.3333, 0.1667, 0.4014], ["N", 0.5, 0.5, 0.4014], ["N", 0.6667, 0.8333, 0.4014], ["N", 0.5, 0.0, 0.4014], ["N", 0.6667, 0.3333, 0.4014], ["N", 0.8333, 0.6667, 0.4014], ["N", 0.8333, 0.1667, 0.4014], ["Ga", 0.0, 0.5, 0.3614], ["Ga", 0.1667, 0.8333, 0.3614], ["Ga", 0.0, 0.0, 0.3614], ["Ga", 0.1667, 0.3333, 0.3614], ["Ga", 0.3333, 0.6667, 0.3614], ["Ga", 0.3333, 0.1667, 0.3614], ["Ga", 0.5, 0.5, 0.3614], ["Ga", 0.6667, 0.8333, 0.3614], ["Ga", 0.5, 0.0, 0.3614], ["Ga", 0.6667, 0.3333, 0.3614], ["Ga", 0.8333, 0.6667, 0.3614], ["Ga", 0.8333, 0.1667, 0.3614], ["N", 0.1667, 0.6667, 0.3483], ["N", 0.3333, 1.0, 0.3483], ["N", 0.1667, 0.1667, 0.3483], ["N", 0.3333, 0.5, 0.3483], ["N", 0.5, 0.8333, 0.3483], ["N", 0.5, 0.3333, 0.3483], ["N", 0.6667, 0.6667, 0.3483], ["N", 0.8333, 1.0, 0.3483], ["N", 0.6667, 0.1667, 0.3483], ["N", 0.8333, 0.5, 0.3483], ["N", 0.0, 0.8333, 0.3483], ["N", 1.0, 0.3333, 0.3483], ["H", 0.3333, 1.0, 0.3274], ["H", 0.1667, 0.1667, 0.3274], ["H", 0.3333, 0.5, 0.3274], ["H", 0.5, 0.8333, 0.3274], ["H", 0.6667, 0.6667, 0.3274], ["H", 0.6667, 0.1667, 0.3274], ["H", 0.8333, 0.5, 0.3274], ["H", 0.0, 0.8333, 0.3274], ["H", 1.0, 0.3333, 0.3274], ["Ga", 0.0023, 0.5013, 0.9989], ["Ga", 0.1705, 0.8301, 0.9982], ["Ga", 0.995, 0.0006, 0.0001], ["Ga", 0.1691, 0.3375, 0.0004], ["Ga", 0.3348, 0.6632, 0.9999], ["Ga", 0.3367, 0.1681, 0.0053], ["Ga", 0.4973, 0.5008, 0.9997], ["Ga", 0.67, 0.8332, 0.0009], ["Ga", 0.5132, 0.006, 0.9937], ["Ga", 0.6668, 0.3357, 0.0022], ["Ga", 0.8266, 0.6604, 0.0004], ["Ga", 0.8358, 0.1786, 0.0007], ["N", 0.1704, 0.6679, 0.0134], ["N", 0.3393, 0.0001, 0.0104], ["N", 0.166, 0.1636, 0.0127], ["N", 0.3334, 0.4981, 0.0144], ["N", 0.5023, 0.8368, 0.0109], ["N", 0.4999, 0.3349, 0.0145], ["N", 0.6644, 0.665, 0.0142], ["N", 0.8349, 0.0077, 0.0131], ["N", 0.6632, 0.1665, 0.0139], ["N", 0.8359, 0.4996, 0.0138], ["N", 0.9999, 0.8335, 0.0106], ["N", 0.0054, 0.3393, 0.0139], ["Ga", 0.167, 0.6659, 0.0527], ["Ga", 0.3352, 0.9982, 0.0522], ["Ga", 0.1655, 0.1667, 0.0534], ["Ga", 0.3335, 0.5, 0.0533], ["Ga", 0.5, 0.8345, 0.0517], ["Ga", 0.5013, 0.3352, 0.054], ["Ga", 0.666, 0.666, 0.0533], ["Ga", 0.8332, 0.0016, 0.053], ["Ga", 0.6653, 0.1656, 0.0529], ["Ga", 0.8346, 0.4999, 0.0532], ["Ga", 0.0001, 0.8329, 0.0521], ["Ga", 0.0007, 0.3349, 0.0531], ["N", 0.0, 0.5, 0.0662], ["N", 0.1667, 0.8333, 0.0662], ["N", 0.0, 0.0, 0.0662], ["N", 0.1667, 0.3333, 0.0662], ["N", 0.3333, 0.6667, 0.0662], ["N", 0.3333, 0.1667, 0.0662], ["N", 0.5, 0.5, 0.0662], ["N", 0.6667, 0.8333, 0.0662], ["N", 0.5, 0.0, 0.0662], ["N", 0.6667, 0.3333, 0.0662], ["N", 0.8333, 0.6667, 0.0662], ["N", 0.8333, 0.1667, 0.0662], ["Ga", 0.0, 0.5, 0.1062], ["Ga", 0.1667, 0.8333, 0.1062], ["Ga", 0.0, 0.0, 0.1062], ["Ga", 0.1667, 0.3333, 0.1062], ["Ga", 0.3333, 0.6667, 0.1062], ["Ga", 0.3333, 0.1667, 0.1062], ["Ga", 0.5, 0.5, 0.1062], ["Ga", 0.6667, 0.8333, 0.1062], ["Ga", 0.5, 0.0, 0.1062], ["Ga", 0.6667, 0.3333, 0.1062], ["Ga", 0.8333, 0.6667, 0.1062], ["Ga", 0.8333, 0.1667, 0.1062], ["N", 0.1667, 0.6667, 0.1193], ["N", 0.3333, 1.0, 0.1193], ["N", 0.1667, 0.1667, 0.1193], ["N", 0.3333, 0.5, 0.1193], ["N", 0.5, 0.8333, 0.1193], ["N", 0.5, 0.3333, 0.1193], ["N", 0.6667, 0.6667, 0.1193], ["N", 0.8333, 1.0, 0.1193], ["N", 0.6667, 0.1667, 0.1193], ["N", 0.8333, 0.5, 0.1193], ["N", 0.0, 0.8333, 0.1193], ["N", 1.0, 0.3333, 0.1193], ["Ga", 0.1667, 0.6667, 0.1594], ["Ga", 0.3333, 1.0, 0.1594], ["Ga", 0.1667, 0.1667, 0.1594], ["Ga", 0.3333, 0.5, 0.1594], ["Ga", 0.5, 0.8333, 0.1594], ["Ga", 0.5, 0.3333, 0.1594], ["Ga", 0.6667, 0.6667, 0.1594], ["Ga", 0.8333, 1.0, 0.1594], ["Ga", 0.6667, 0.1667, 0.1594], ["Ga", 0.8333, 0.5, 0.1594], ["Ga", 0.0, 0.8333, 0.1594], ["Ga", 1.0, 0.3333, 0.1594], ["N", 0.0, 0.5, 0.1724], ["N", 0.1667, 0.8333, 0.1724], ["N", 0.0, 0.0, 0.1724], ["N", 0.1667, 0.3333, 0.1724], ["N", 0.3333, 0.6667, 0.1724], ["N", 0.3333, 0.1667, 0.1724], ["N", 0.5, 0.5, 0.1724], ["N", 0.6667, 0.8333, 0.1724], ["N", 0.5, 0.0, 0.1724], ["N", 0.6667, 0.3333, 0.1724], ["N", 0.8333, 0.6667, 0.1724], ["N", 0.8333, 0.1667, 0.1724], ["Ga", 0.0, 0.5, 0.2125], ["Ga", 0.1667, 0.8333, 0.2125], ["Ga", 0.0, 0.0, 0.2125], ["Ga", 0.1667, 0.3333, 0.2125], ["Ga", 0.3333, 0.6667, 0.2125], ["Ga", 0.3333, 0.1667, 0.2125], ["Ga", 0.5, 0.5, 0.2125], ["Ga", 0.6667, 0.8333, 0.2125], ["Ga", 0.5, 0.0, 0.2125], ["Ga", 0.6667, 0.3333, 0.2125], ["Ga", 0.8333, 0.6667, 0.2125], ["Ga", 0.8333, 0.1667, 0.2125], ["N", 0.1667, 0.6667, 0.2256], ["N", 0.3333, 1.0, 0.2256], ["N", 0.1667, 0.1667, 0.2256], ["N", 0.3333, 0.5, 0.2256], ["N", 0.5, 0.8333, 0.2256], ["N", 0.5, 0.3333, 0.2256], ["N", 0.6667, 0.6667, 0.2256], ["N", 0.8333, 1.0, 0.2256], ["N", 0.6667, 0.1667, 0.2256], ["N", 0.8333, 0.5, 0.2256], ["N", 0.0, 0.8333, 0.2256], ["N", 1.0, 0.3333, 0.2256], ["H", 0.3333, 1.0, 0.2464], ["H", 0.1667, 0.1667, 0.2464], ["H", 0.3333, 0.5, 0.2464], ["H", 0.5, 0.8333, 0.2464], ["H", 0.6667, 0.6667, 0.2464], ["H", 0.6667, 0.1667, 0.2464], ["H", 0.8333, 0.5, 0.2464], ["H", 0.0, 0.8333, 0.2464], ["H", 1.0, 0.3333, 0.2464], ["Si", 0.7006, 0.2248, 0.9503], ["Ga", 0.656, 0.6536, 0.6304], ["N", 0.2905, 0.2593, 0.7593], ["O", 0.542, 0.8495, 0.6532], ["O", 0.244, 0.4922, 0.7424], ["O", 0.8181, 0.9782, 0.6381], ["Ga", 0.9866, 0.7428, 0.7956], ["Si", 0.912, 0.4193, 0.7119], ["O", 0.5492, 0.0109, 0.8993], ["O", 0.143, 0.3034, 0.9643], ["O", 0.2411, 0.7599, 0.7554], ["O", 0.0569, 0.9924, 0.7719], ["O", 0.2848, 0.1269, 0.6713], ["O", 0.6012, 0.768, 0.6082], ["Ga", 0.6771, 0.3701, 0.8962], ["O", 0.4967, 0.7937, 0.9287], ["Ga", 0.3836, 0.312, 0.6849], ["Si", 0.1213, 0.6715, 0.944], ["O", 0.7496, 0.9981, 0.9258], ["O", 0.4894, 0.3033, 0.9151], ["O", 0.8694, 0.075, 0.8152], ["Ga", 0.4484, 0.9051, 0.8253], ["Si", 0.361, 0.604, 0.82], ["O", 0.8802, 0.2598, 0.7065], ["O", 0.3309, 0.6171, 0.9645], ["O", 0.1754, 0.6722, 0.6561], ["O", 0.14, 0.0523, 0.7209], ["O", 0.7418, 0.2879, 0.92], ["O", 0.7211, 0.8281, 0.9659], ["O", 0.1248, 0.3758, 0.8692], ["O", 0.8473, 0.2131, 0.6544], ["O", 0.4109, 0.0142, 0.8502], ["O", 0.6975, 0.7402, 0.663], ["N", 0.5377, 0.3772, 0.6593], ["Ga", 0.5915, 0.106, 0.8679], ["O", 0.5178, 0.7609, 0.7522], ["Ga", 0.9977, 0.8235, 0.6279], ["O", 0.1269, 0.7766, 0.6118], ["O", 0.4378, 0.9433, 0.7903], ["O", 0.4063, 0.5396, 0.8472], ["Si", 0.9241, 0.1491, 0.6363], ["O", 0.7533, 0.828, 0.7783], ["Ga", 0.5916, 0.4479, 0.943], ["O", 0.6282, 0.1663, 0.685], ["Si", 0.669, 0.5113, 0.79], ["O", 0.9543, 0.4812, 0.8717], ["O", 0.3207, 0.6806, 0.7023], ["Si", 0.7677, 0.1564, 0.684], ["Ga", 0.2107, 0.362, 0.7712], ["O", 0.7803, 0.6071, 0.9649], ["O", 0.296, 0.0186, 0.758], ["O", 0.7889, 0.2408, 0.788], ["O", 0.8269, 0.6955, 0.6127], ["N", 0.3355, 0.7089, 0.6116], ["Si", 0.594, 0.7118, 0.7733], ["O", 0.6332, 0.52, 0.822], ["O", 0.9345, 0.8524, 0.8195], ["Ga", 0.1603, 0.9662, 0.692], ["Ga", 0.7812, 0.991, 0.8506], ["Ga", 0.9117, 0.9716, 0.791], ["O", 0.2629, 0.4891, 0.7991], ["O", 0.264, 0.2645, 0.8859], ["Ga", 0.4814, 0.3674, 0.7513], ["O", 0.9773, 0.0267, 0.9595], ["O", 0.8771, 0.1905, 0.869], ["Si", 0.9151, 0.2339, 0.8018], ["Si", 0.1945, 0.0837, 0.7525], ["O", 0.856, 0.8324, 0.9207], ["Ga", 0.7558, 0.7188, 0.8885], ["Ga", 0.6338, 0.3351, 0.6868], ["Si", 0.4998, 0.8301, 0.6215], ["O", 0.6379, 0.3215, 0.9644], ["O", 0.3046, 0.0528, 0.8956], ["Ga", 0.8122, 0.3999, 0.773], ["O", 0.2194, 0.6486, 0.9224], ["Si", 0.1025, 0.1786, 0.9441], ["O", 0.0579, 0.5139, 0.6102], ["Ga", 0.0502, 0.1859, 0.8817], ["Si", 0.8205, 0.9252, 0.9424], ["Si", 0.5832, 0.9614, 0.9274], ["Si", 0.5118, 0.3379, 0.6264], ["Ga", 0.0391, 0.6621, 0.8821], ["O", 0.081, 0.1991, 0.6456], ["N", 0.5752, 0.5531, 0.7677], ["O", 0.0278, 0.2435, 0.78], ["O", 0.2801, 0.3938, 0.6823], ["Si", 0.3269, 0.1964, 0.9084], ["O", 0.0757, 0.9926, 0.6083], ["O", 0.9351, 0.7529, 0.8701], ["O", 0.0184, 0.5413, 0.9625], ["N", 0.5705, 0.0492, 0.9556], ["Si", 0.1855, 0.6847, 0.6892], ["O", 0.6174, 0.3543, 0.7751], ["Ga", 0.1734, 0.1057, 0.641], ["O", 0.2131, 0.7945, 0.8754], ["O", 0.1652, 0.8082, 0.6992], ["Si", 0.3584, 0.6436, 0.9324], ["O", 0.9632, 0.0143, 0.8632], ["O", 0.9742, 0.3525, 0.8259], ["O", 0.5288, 0.4894, 0.6117], ["O", 0.0532, 0.9175, 0.6592], ["O", 0.3277, 0.7188, 0.8312], ["O", 0.8368, 0.2459, 0.9668], ["O", 0.651, 0.2871, 0.8641], ["O", 0.814, 0.46, 0.6947], ["Si", 0.702, 0.89, 0.6622], ["O", 0.5488, 0.9817, 0.6084], ["Si", 0.9714, 0.356, 0.8589], ["Ga", 0.3118, 0.4549, 0.8795], ["O", 0.0735, 0.5175, 0.6986], ["Si", 0.2721, 0.9553, 0.8687], ["O", 0.7411, 0.996, 0.6878], ["N", 0.8453, 0.5741, 0.7876], ["O", 0.3736, 0.5358, 0.9119], ["O", 0.6256, 0.3122, 0.6107], ["O", 0.1684, 0.8353, 0.7995], ["O", 0.1885, 0.8157, 0.9613], ["Ga", 0.2262, 0.4734, 0.7058], ["Ga", 0.8602, 0.6693, 0.933], ["Ga", 0.6086, 0.6528, 0.8367], ["O", 0.9387, 0.1938, 0.6042], ["O", 0.3497, 0.2163, 0.6148], ["O", 0.0203, 0.1747, 0.9174], ["O", 0.0201, 0.6854, 0.9199], ["O", 0.5245, 0.6996, 0.8064], ["O", 0.6255, 0.0012, 0.842], ["N", 0.7119, 0.5508, 0.9089], ["N", 0.6998, 0.7941, 0.8612], ["Ga", 0.3412, 0.6904, 0.7424], ["O", 0.4712, 0.4643, 0.9638], ["O", 0.2356, 0.1584, 0.9366], ["Si", 0.9957, 0.8947, 0.8506], ["Si", 0.1737, 0.6603, 0.6236], ["Si", 0.2888, 0.8912, 0.7758], ["O", 0.9229, 0.4488, 0.7435], ["O", 0.504, 0.3329, 0.714], ["O", 0.162, 0.9752, 0.8501]]}, "definitions": "The barrier for holes is the channel's valence edge less the insulator's, and that for electrons is the insulator's conduction edge less the channel's. By our own rule, the glass's valence edge passes over one filled level for every 20 anions, which in oxides usually puts it 0.2 to 0.7 eV under the highest, and with nitrogen can put it further. Its conduction edge passes over up to as many empty levels that are spread over fewer than ten atoms.", "run_times": ["r²SCAN and HSE06 on the channel's crystal (4 atoms): 11 s on 16 vCPUs (Intel Xeon).", "melt, quench and vibrations of the glass with PET-MAD, 6 runs (123 atoms): 1,172 to 3,433 s each on 4 vCPUs (AMD EPYC, Intel Xeon).", "r²SCAN relaxation of the glass in the DFT code, 6 runs (123 atoms): 211 to 495 s each on 16 vCPUs (AMD EPYC, Intel Xeon).", "levels of the glass in the DFT code, once with HSE06 and twice with dielectric-dependent PBE0, 6 runs (123 atoms): 395 to 811 s each on 16 vCPUs (AMD EPYC, Intel Xeon).", "melt and quench of the insulator on the channel with PET-MAD, 10 runs (305 atoms): 1,363 to 1,988 s each on 16 vCPUs (AMD EPYC).", "r²SCAN relaxation of the stack in the DFT code, 10 runs (395 atoms): 344 to 1,067 s each on 16 vCPUs (Intel Xeon)."]}